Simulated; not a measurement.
{"material": "amorphous Ga₄₆Zn₃₈Ge₁₆ oxide", "family": "amorphous oxide semiconductors", "design": {"base": "Ga", "second": "Zn", "second_percent": 38, "third": "Ge", "third_percent": 16, "fourth": null, "fourth_percent": 0}, "nominal_atomic_percent": {"Ga": 19.25, "Ge": 6.69, "O": 58.16, "Zn": 15.9}, "method": "The learned potential PET-MAD-S 1.6 cooled 6 melts of about 104 atoms (starting temperature 2900 to 3200 K) at 63 to 71 K/ps, with its pressure corrected to DFT's, to 45% of their starting temperature, and then to 300 K in a few ps. r²SCAN+rVV10 then relaxed each glass's atoms and volume at 0 K. Springs kept the hot anions from pairing. So fast a quench leaves more disorder than a real glass has, and the composition may really crystallise or unmix. VASP then calculated the cells in r²SCAN+rVV10 at one k-point, without spin. A cell counts as relaxed if no force is over 0.15 eV/Å. A learned potential proposes how the ions follow a strain or a field, and directions in which it slides are pinned. That can leave one cell's modulus a fifth too high. The moduli are Voigt's averages, an upper bound. Neighbours are counted within 1.32 times the cation's usual distance to its three nearest anions, and their means are over the cations. The mean bond length averages each kind of bond's median. The formation energy is from the elements' crystals and molecules, whose runs had their own cutoff and k-meshes, with no correction. The electrons' responses are plain r²SCAN's. The spectrum is of independent electrons on a finer mesh, with the empty bands raised by HSE06's shift. Tauc's line is fitted where α is 30,000 to 200,000 per cm, and no gap is given where it ends well below the cells' lowest transitions. The index is at 633 nm, from ε∞ in a finite field, with that spectrum's dispersion.", "check_against_measurements": {"summary": "Against measurements on dense films and bulk glasses of oxides and oxynitrides, this method's mean error, and its root-mean-square error in a change, were: density 1% low and 5% (45 cases); Young's modulus 18% low and 21% (29 cases); index 1% high and 3% (34 cases); dielectric constant κ 3% low and 37% (76 cases); Tauc gap 13% low and 23% (31 cases, and 1 with no value). Over amorphous materials of all sorts, they were 1% high and 2% for 50 bond lengths, and 1% high and 13% for 53 coordination numbers. No formation energy or thermal conductivity was compared.", "properties": {"density": {"bar": "met", "least_change_taken_as_resolved": "12%"}, "Young's modulus": {"bar": "missed, with an error in a change of 21% (23% among films), against a bar of 11% and 64% for predicting no change", "least_change_taken_as_resolved": "26%"}, "refractive index": {"bar": "missed, with an error in a change of 4.1% among films, against a bar of 3.5% and 19% for predicting no change", "least_change_taken_as_resolved": "7%"}, "dielectric constant κ": {"bar": "missed, with an error in a change of 37% (45% among films), against a bar of 15% and 90% for predicting no change", "least_change_taken_as_resolved": "57%"}, "mean bond length": {"bar": "missed, with an error in a change of 2.7% among films, against a bar of 2% and 22% for predicting no change", "least_change_taken_as_resolved": "4%"}, "mean coordination number": {"bar": "missed, with an error in a change of 13% (15% among films), against a bar of 10% and 69% for predicting no change", "least_change_taken_as_resolved": "17%"}}}, "density_g_per_cm3": {"mean": 5.191, "standard_error": 0.033, "cells": 6}, "youngs_modulus_gpa": {"mean": 86.951, "standard_error": 4.951, "cells": 6}, "refractive_index": {"mean": 1.903, "standard_error": 0.007, "cells": 4}, "static_dielectric_constant": {"mean": 11.913, "standard_error": 0.116, "cells": 4}, "mean_coordination": {"mean": 4.441, "standard_error": 0.058, "cells": 6}, "mean_bond_length_angstrom": {"mean": 1.91, "standard_error": 0.004, "cells": 6}, "formation_energy_ev_per_atom": {"mean": -1.818, "standard_error": 0.004, "cells": 6}, "reuss_lower_bound_on_youngs_modulus_gpa": 59.615, "neighbours": {"Ga": {"O": {"number": 4.542, "median_distance_angstrom": 1.881}}, "Ge": {"O": {"number": 4.357, "median_distance_angstrom": 1.777}}, "O": {"Ga": {"number": 1.501, "median_distance_angstrom": 1.881}, "Ge": {"number": 0.504, "median_distance_angstrom": 1.777}, "Zn": {"number": 1.187, "median_distance_angstrom": 2.003}}, "Zn": {"O": {"number": 4.354, "median_distance_angstrom": 2.003}}}, "notes_on_the_results": {"remarks": ["HSE06's highest filled and lowest empty levels at Γ, which may be a defect's, lie 3.39, 3.30, 3.42, 3.08 eV apart in the cells. It puts the six levels on each side of the gap 1.31 eV further apart, on average, than r²SCAN does.", "No Tauc gap is given, since the fitted line ends below the cells' lowest transitions.", "The cells' own indices are 1.887, 1.903, 1.901, 1.920, and those cells' mean density is 5.185 g/cm³."]}, "run_times": ["melt and quench on the learned potential PET-MAD-S 1.6 (with VASP's single points, to correct its pressure), 6 runs (103 to 105 atoms): 2,921 to 3,730 s each on 16 vCPUs (AMD EPYC).", "r²SCAN+rVV10 relaxation in VASP, 6 runs (103 to 105 atoms): 684 to 2,176 s each on 16 vCPUs (AMD EPYC, Intel Xeon).", "r²SCAN response to a field in VASP, 4 runs (103 to 105 atoms): 1,875 to 3,191 s each on 16 vCPUs (AMD EPYC, Intel Xeon).", "r²SCAN+rVV10 force constants in VASP, 4 runs (103 to 105 atoms): 1,246 to 1,959 s each on 16 vCPUs (AMD EPYC, Intel Xeon).", "r²SCAN+rVV10 elastic constants in VASP, 6 runs (103 to 105 atoms): 1,833 to 3,417 s each on 16 vCPUs (AMD EPYC, Intel Xeon).", "HSE06 levels in VASP, 4 runs (103 to 105 atoms): 246 to 457 s each on 16 vCPUs (AMD EPYC, Intel Xeon).", "r²SCAN optical spectrum in VASP, 4 runs (103 to 105 atoms): 1,686 to 2,236 s each on 16 vCPUs (AMD EPYC)."]}